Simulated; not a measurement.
{"formula": "Sr3Y(BO3)3", "space_group": "R-3", "property": "band gap under pressure", "method": {"name": "r²SCAN, from cells of slightly less and more volume with the shape and atoms relaxed, at 0 K", "program": "dft", "known_error": "In our tests of r²SCAN on nine mostly stiff crystals without moments, the gap's dE/d ln V was on average 1.0 eV from the measured one and its dE/dP 7 meV per GPa, though a soft crystal's error per GPa can be many times that."}, "notes": ["The remaining notes are on the crystal's structure and ground state.", "The gap in r²SCAN is typically 20 to 30% too narrow, by our tests."], "values": {"gap_slope_with_pressure_meV_per_GPa": 114, "gap_slope_with_log_volume_eV": -6.95, "least_direct_gap_slope_with_log_volume_eV": -7.44, "hydrostatic_bulk_modulus_GPa": 60.8}, "structure": {"cell": {"a": 12.372, "c": 9.382}, "sites": [["Sr", "18f", 0.0418, 0.4647, 0.3132], ["Y", "3a", 0, 0, 0], ["Y", "3b", 0, 0, 0.5], ["B", "18f", 0.0561, 0.2013, 0.2378], ["O", "18f", 0.0068, 0.7408, 0.8072], ["O", "18f", 0.0465, 0.8797, 0.1443], ["O", "18f", 0.0584, 0.1763, 0.3816]], "relaxed_in": "r²SCAN", "starting_structure": "a calculated one from the Materials Project"}, "ground_state": {"method": "r²SCAN", "program": "dft", "energy_above_hull_meV_per_atom": 7, "band_gap_eV": 5.35, "magnetic_order": "none"}, "notes_on_the_results": {"notes": ["With 2% less and more volume (steps of 0.02 in ln V), and the shape and atoms relaxed, the pressure changes by +1.27 and −1.16 GPa, which is a bulk modulus of 60.8 GPa. Each 1% of volume changes a by 0.35% and c by 0.29%.", "The r²SCAN gap changes by +138 meV when squeezed and by −140 meV when stretched, so dE/d ln V is −6.95 eV and dE/dP is 114.4 meV per GPa.", "The least direct gap changes by +147 meV when squeezed and by −151 meV when stretched, so its dE/d ln V is −7.44 eV and its dE/dP is 122.4 meV per GPa."]}, "run_times": {"this_property": ["r²SCAN relaxation in a fixed cell, 5 runs (32 atoms, 100 k-points): from 14 s (1 step) to 34 s (5 steps) on 16 vCPUs (AMD EPYC), summing to 2.1 min.", "r²SCAN single point with band energies, 3 runs (32 atoms, 3×3×3 k-mesh, bands at 30 k-points): 10 to 11 s each on 16 vCPUs (AMD EPYC), summing to 31 s.", "Together these used 42 vCPU-minutes."]}}